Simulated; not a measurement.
{"formula": "LaAl3AmO7", "space_group": "P2_1", "property": "Bader charges", "method": {"name": "r²SCAN, with Bader's analysis of the density", "program": "our DFT code", "known_error": "In our tests on over 100 crystals, our DFT code's and VASP's mean charges of an element differed by 0.01 e in the median, and by about 0.3 e at most, in perchlorates, where our DFT code's match a calculation with all the electrons."}, "notes": ["Sites are numbered by element in the order of the structure's list, and are given only where an element's atoms differ by 0.05 e or more.", "A Bader charge is not an oxidation state: in a salt it's usually smaller, and in an alloy it also counts how the atoms share the space.", "Our own script averages the atoms' charges, and gives any maximum of the density on a bond between two like atoms of a non-metal or metalloid to those atoms.", "The values leave out spin–orbit coupling.", "The remaining notes are on the crystal's structure and ground state.", "Nearly all the compounds of Am from which the hull is built are copies of like elements' compounds, so a missing competing phase is likelier than usual.", "A partly filled 5f shell has several states in r²SCAN, and a calculation can end in one that is up to 0.1 eV per atom above the lowest, with another gap and another ranking of the magnetic orders. In our tests against measurement, r²SCAN bound trivalent americium too weakly, by about 0.8 eV for each Am atom, and tetravalent by 0.4. So it can make americium divalent where it really isn't.", "The ground state's moments on americium are the spins alone, without the orbital moments that spin–orbit coupling brings. In trivalent americium, the usual kind, the orbital moment cancels the spin, so americium may really have no moment.", "r²SCAN puts the filled 5f levels of americium too high and the empty ones too low, so the real gap may be much wider than r²SCAN's, as it was by 1.5 to 2 eV in our tests of three dioxides.", "With spin–orbit coupling a gap in r²SCAN is usually too narrow, so it needn't be nearer the real one than the gap without.", "r²SCAN can choose the wrong magnetic order, or give one to a crystal that really has none."], "caution": "The crystal's structure or ground state is in some doubt; see the notes after the results.", "values": {"mean_charges_e": {"La": 2.2, "Al": 2.55, "Am": 1.63, "O": -1.64}, "charges_of_unlike_sites_e": {"O1": -1.57, "O2": -1.57, "O3": -1.66, "O4": -1.68, "O5": -1.67, "O6": -1.68, "O7": -1.66}, "mean_basin_volumes_Å3": {"La": 18.6, "Al": 3.5, "Am": 21.4, "O": 16.1}}, "structure": {"cell": {"a": 5.245, "b": 7.887, "c": 7.895, "beta": 90.01}, "sites": [["La", "2a", 0.0075, 0, 0.0936], ["Al", "2a", 0.4619, 0.8037, 0.8952], ["Al", "2a", 0.4652, 0.5167, 0.6084], ["Al", "2a", 0.499, 0.1603, 0.754], ["Am", "2a", 0.0112, 0.3237, 0.4149], ["O", "2a", 0.2045, 0.0168, 0.3782], ["O", "2a", 0.2072, 0.3011, 0.0963], ["O", "2a", 0.3011, 0.7421, 0.0842], ["O", "2a", 0.3107, 0.3281, 0.6763], ["O", "2a", 0.3145, 0.9995, 0.8499], ["O", "2a", 0.3278, 0.5682, 0.412], ["O", "2a", 0.3306, 0.6621, 0.7503]], "relaxed_in": "r²SCAN", "starting_structure": "a guess, made by putting other elements into another crystal's structure, with its cell estimated from like compounds, by learned potentials and a fit to DFT's volumes"}, "ground_state": {"method": "r²SCAN", "program": "our DFT code", "energy_above_hull_meV_per_atom": 7, "magnetic_order": "ferromagnetic", "kind_of_order_is_decided_in_this_method": false}, "notes_on_the_results": {"notes": ["The remaining notes are on the crystal's structure and ground state.", "The magnetic order is undecided, since the lowest states are too close to rank with confidence.", "The gap depends on the order: in r²SCAN and on the same k-points, another state, with opposed spins and no net moment, has a gap that is 0.07 eV wider."]}, "run_times": {"this_property": ["Our DFT code, r²SCAN single point with Bader charges (24 atoms, 128 k-points, spin-polarised): 2.3 min on 16 vCPUs (Intel Xeon)."]}}